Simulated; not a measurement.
{"formula": "CsUNbO6", "space_group": "P2_1/c", "property": "band gap", "method": {"name": "HSE06, without phonons or spin–orbit coupling, but for the values that name the coupling", "program": "dft"}, "notes": ["The change that spin–orbit coupling makes to the gap is from HSE06 made self-consistent with it.", "HSE06's band edges weren't searched for again with the coupling, so its gap with that may really be narrower.", "Coordinates of k are in the reciprocal axes of the conventional cell."], "caution": "The crystal's structure or ground state is in some doubt; see the notes after the results.", "structure": {"cell": {"a": 7.577, "b": 8.729, "c": 10.703, "beta": 104.61}, "sites": [["Cs", "4e", 0.0384, 0.2262, 0.3585], ["U", "4e", 0.4872, 0.0177, 0.1784], ["Nb", "4e", 0.3865, 0.6504, 0.9444], ["O", "4e", 0.1515, 0.6329, 0.9288], ["O", "4e", 0.2469, 0.0604, 0.1262], ["O", "4e", 0.2723, 0.0222, 0.7676], ["O", "4e", 0.425, 0.7126, 0.7795], ["O", "4e", 0.4655, 0.0585, 0.3895], ["O", "4e", 0.4646, 0.6473, 0.5052]], "relaxed_in": "r²SCAN", "starting_structure": "a measured one from the Crystallography Open Database"}, "values": {"band_gap_eV": 4.27, "gap_type": "direct", "valence_top_at": "Γ", "conduction_bottom_at": "Γ", "least_direct_gap_eV": 4.27, "band_gap_with_spin_orbit_eV": 3.91, "least_direct_gap_with_spin_orbit_eV": 3.91}, "ground_state": {"method": "r²SCAN", "program": "dft", "energy_above_hull_meV_per_atom": 0, "band_gap_eV": 2.67, "band_gap_with_spin_orbit_eV": 2.16, "magnetic_order": "none"}, "notes_on_the_results": {"notes": ["The conduction bands are as low at the zone-boundary point k = (0.5, 0, 0), to within 0.01 eV.", "A uranyl group also absorbs light from about 2.5 eV (Skrodzki et al., 2018, Sci. Rep. 8, 11629), by an excitation within the group, which a band gap leaves out.", "The remaining notes are on the crystal's structure and ground state.", "The ground state's band edges weren't searched for again with spin–orbit coupling, so its gap with that may be too wide."]}, "run_times": {"this_property": ["HSE06 single point with band energies (36 atoms, 18 k-points, bands at 6 k-points): 2.9 min on 32 vCPUs (AMD EPYC).", "HSE06 single point with band energies (36 atoms, 6 k-points, bands at 1 k-point): 2.4 min on 16 vCPUs (AMD EPYC).", "HSE06+SOC single point with band energies (36 atoms, 6 k-points, bands at 1 k-point): 22 min on 32 vCPUs (AMD EPYC).", "Together these used 14 vCPU-hours."]}}